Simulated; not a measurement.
{"formula": "TiO2", "space_group": "P4_2/mnm", "property": "the gap, split-off energies, and Rashba and valley splittings of an insulator", "method": {"name": "a study of the band edges with spin–orbit coupling, starting from the crystal as relaxed in r²SCAN", "program": "dft", "settings": {"functional": "r2SCAN"}, "run_in": "r²SCAN with spin–orbit coupling", "as_run": ["The DFT code calculated the crystal again in r²SCAN with spin–orbit coupling, self-consistently and with no atom moved."], "in_general": "The DFT code finds the band edges self-consistently with spin–orbit coupling, on the ground state's structure. A Rashba or other linear coefficient is half the slope at which the spins' branches part, from where time reversal joins them. In r²SCAN, split-off energies lie typically 5% under the measurements in Carrier and Wei (arXiv:cond-mat/0403409). One giant Rashba splitting matches Sakano's photoemission (arXiv:1205.3005). The gaps are too narrow. The DFT code gives the levels and spins. Our own scripts take their differences and slopes, and take the crystal field out of a split-off energy by Hopfield's model."}, "notes": ["The DFT code calculated the crystal again in r²SCAN with spin–orbit coupling, self-consistently and with no atom moved.", "The crystal has an inversion, which with time reversal keeps every level twofold, so no band's spins are split."], "values": {"band_gap_with_spin–orbit_coupling_in_r²SCAN_in_eV": 2.22, "split-off_energy_of_the_valence_edge_in_r²SCAN_in_eV": null, "spin_splitting_at_the_valence_edge_in_r²SCAN_in_meV": 0, "linear_coefficient_of_the_valence_edge's_spin_splitting_in_r²SCAN_in_eV_Å": 0, "share_of_Rashba's_pattern_in_the_valence_edge's_spins_in_r²SCAN_in_%": 0, "share_of_the_valence_edge's_spins_on_one_axis_in_r²SCAN_in_%": null, "overall_share_of_the_valence_edge's_spins_on_one_axis_in_r²SCAN_in_%": null, "split-off_energy_of_the_conduction_edge_in_r²SCAN_in_eV": null, "spin_splitting_at_the_conduction_edge_in_r²SCAN_in_meV": 0, "linear_coefficient_of_the_conduction_edge's_spin_splitting_in_r²SCAN_in_eV_Å": 0, "share_of_Rashba's_pattern_in_the_conduction_edge's_spins_in_r²SCAN_in_%": 0, "share_of_the_conduction_edge's_spins_on_one_axis_in_r²SCAN_in_%": null, "overall_share_of_the_conduction_edge's_spins_on_one_axis_in_r²SCAN_in_%": null, "valley_splitting_of_the_valence_edge_in_r²SCAN_in_meV": 0}, "structure": {"cell": {"a": 4.597, "c": 2.953}, "sites": [["Ti", "2a", 0, 0, 0], ["O", "4f", 0.3046, 0.3046, 0]], "relaxed_in": "r²SCAN", "starting_structure": "a measured one from the Crystallography Open Database"}, "notes_on_the_results": {"notes": ["Band gap with the coupling: 2.22 eV, direct, at Γ, against 2.22 eV without it.", "Without the coupling, neither edge is a threefold level that lies clear of the other bands, so no split-off energy is given."]}, "run_times": {"this_calculation": ["r²SCAN+SOC single point with band energies (6 atoms, 144 k-points, with a search for the band edges over many further k-points): 13 s on 16 vCPUs (Intel Xeon)."]}}